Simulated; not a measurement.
{"formula": "C4H8Br2CdN8", "space_group": "P2_1/c", "property": "electric field gradients and quadrupole couplings", "method": {"name": "r²SCAN+rVV10", "program": "dft", "known_error": "In our tests on 74 crystals, 83 quadrupole couplings of various elements lay typically 10% from the measured ones, and within 25% four times in five, though small ones can be far off."}, "notes": ["The gradients are for atoms at rest. Vzz is the tensor's principal value of largest size. A coupling is the size of eQVzz/h, for the isotope's tabulated quadrupole moment Q (Stone, IAEA, INDC(NDS)-0833, 2021). A site's number counts its element's sites in the structure's order.", "Our tests had no ²H, and no ¹⁴N in a molecule. Where water or a CH₃, NH₃ or NH₄ group turns, a measured coupling is an average, and can be far smaller.", "The remaining notes are on the crystal's structure and ground state.", "The gap in r²SCAN+rVV10 is typically 20 to 30% too narrow, by our tests."], "caution": "Some of these results are doubtful; see the notes after them.", "structure": {"cell": {"a": 3.895, "b": 8.33, "c": 17.27, "beta": 101.29}, "sites": [["Cd", "2a", 0, 0, 0], ["C", "4e", -0.0059, 0.0131, 0.8103], ["C", "4e", 0.2049, 0.011, 0.6943], ["N", "4e", 0.0525, 0.5602, 0.2489], ["N", "4e", 0.0866, 0.5646, 0.6324], ["N", "4e", 0.2523, 0.5784, 0.1337], ["N", "4e", 0.3114, 0.1631, 0.7001], ["H", "4e", 0.1905, 0.697, 0.1318], ["H", "4e", 0.2178, 0.2379, 0.7376], ["H", "4e", 0.3591, 0.5318, 0.0899], ["H", "4e", 0.3971, 0.2142, 0.6539], ["Br", "4e", 0.4768, 0.7339, 0.4746]], "relaxed_in": "r²SCAN+rVV10", "starting_structure": "a calculated one from the Materials Project"}, "values": {"sites": {"Cd": {"Vzz_1e21_V_per_m2": -5.86, "asymmetry": 0.21}, "C1": {"Vzz_1e21_V_per_m2": -3.36, "asymmetry": 0.23}, "C2": {"Vzz_1e21_V_per_m2": 2.58, "asymmetry": 0.23}, "N1": {"Vzz_1e21_V_per_m2": 7.48, "asymmetry": 0.06, "isotope": "14N", "quadrupole_coupling_size_MHz": 3.7, "highest_NQR_line_MHz": 2.83}, "N2": {"Vzz_1e21_V_per_m2": 2.76, "asymmetry": 0.94, "isotope": "14N", "quadrupole_coupling_size_MHz": 1.37, "highest_NQR_line_MHz": 1.34}, "N3": {"Vzz_1e21_V_per_m2": -7.63, "asymmetry": 0.32, "isotope": "14N", "quadrupole_coupling_size_MHz": 3.77, "highest_NQR_line_MHz": 3.13}, "N4": {"Vzz_1e21_V_per_m2": -7.68, "asymmetry": 0.37, "isotope": "14N", "quadrupole_coupling_size_MHz": 3.8, "highest_NQR_line_MHz": 3.2}, "H1": {"Vzz_1e21_V_per_m2": 3.28, "asymmetry": 0.19, "isotope": "2H", "quadrupole_coupling_size_MHz": 0.227, "highest_NQR_line_MHz": 0.181}, "H2": {"Vzz_1e21_V_per_m2": 3.27, "asymmetry": 0.21, "isotope": "2H", "quadrupole_coupling_size_MHz": 0.226, "highest_NQR_line_MHz": 0.181}, "H3": {"Vzz_1e21_V_per_m2": 3.63, "asymmetry": 0.17, "isotope": "2H", "quadrupole_coupling_size_MHz": 0.251, "highest_NQR_line_MHz": 0.199}, "H4": {"Vzz_1e21_V_per_m2": 3.32, "asymmetry": 0.19, "isotope": "2H", "quadrupole_coupling_size_MHz": 0.23, "highest_NQR_line_MHz": 0.183}, "Br": {"Vzz_1e21_V_per_m2": -13.6, "asymmetry": 0.29, "Vzz_axis": "at 38° to the line to its nearest atom, an H", "isotope": "79Br", "quadrupole_coupling_size_MHz": 101, "highest_NQR_line_MHz": 51.4}}}, "ground_state": {"method": "r²SCAN+rVV10", "program": "dft", "energy_above_hull_meV_per_atom": 95, "magnetic_order": "none"}, "notes_on_the_results": {"notes": ["By Löwdin's projections, Br's p orbital along the axis of Vzz holds 1.94 electrons, and the two across it 1.87 each on average. These counts move charge from anions to cations, so they compare only between sites with like neighbours, and to about 0.03 electron. In our tests an imbalance of under 0.2 electron followed the gradient poorly.", "Where the asymmetry is near 1, Vzz's sign and axis say little."]}, "run_times": {"this_property": ["r²SCAN+rVV10 single point with electric field gradients (46 atoms, 80 k-points): 14 s on 16 vCPUs (AMD EPYC).", "r²SCAN+rVV10 single point (46 atoms, 80 k-points): 24 s on 16 vCPUs (AMD EPYC).", "Together these used 10 vCPU-minutes."]}}